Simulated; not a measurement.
{"formula": "CrTiF6", "space_group": "C2/m", "property": "band gap", "method": {"name": "HSE06, without phonons or spin–orbit coupling", "program": "dft", "known_error": "In our tests on 44 magnetic insulators of 3d metals, HSE06 missed the measured gap, mostly an edge of absorption, by 0.7 eV on average, and was usually too wide."}, "notes": ["The least direct gap is taken within one spin.", "HSE06's band edges were sought on its k-mesh, at points where the ground state's bands lie at or near their edges, and where its own levels pointed to a narrower gap. So a place that symmetry doesn't fix is usually taken from those bands, and is only rough.", "HSE06 can hold up moments and open a false gap in a compound that is really a metal, as many with one d electron or a mixed valence are.", "Coordinates of k are in the reciprocal axes of the conventional cell.", "The remaining notes are on the crystal's structure and ground state.", "r²SCAN+U can choose the wrong magnetic order, or give one to a crystal that really has none."], "caution": "The crystal's structure or ground state is in some doubt; see the notes after the results.", "values": {"band_gap_eV": 2.48, "gap_type": "indirect", "valence_top_at": "zone-boundary point k = (0, 0, 0.5)", "conduction_bottom_at": "Γ", "least_direct_gap_eV": 2.51, "least_direct_gap_at": "near k = (0.57, 0, 0.01)", "sizes_of_the_largest_moments_within_atomic_spheres_μB": {"Cr": 2.45, "Ti": 0.72}}, "structure": {"cell": {"a": 9.042, "b": 5.544, "c": 5.129, "beta": 125}, "sites": [["Cr", "2a", 0, 0, 0], ["Ti", "2d", 0, 0.5, 0.5], ["F", "4i", 0.2446, 0, 0.3665], ["F", "8j", 0.0582, 0.2441, 0.8089]], "relaxed_in": "r²SCAN+U (U = 1 eV on Cr and 1.4 eV on Ti)", "starting_structure": "a calculated one from the Alexandria database"}, "ground_state": {"method": "r²SCAN+U", "program": "dft", "energy_above_hull_meV_per_atom": 3, "band_gap_eV": 1.24, "magnetic_order": "ferromagnetic", "kind_of_order_is_decided_in_this_method": false}, "notes_on_the_results": {"notes": ["Both edges belong to the majority spin.", "The remaining notes are on the crystal's structure and ground state.", "Started from a learned potential's guess instead, DFT relaxes the crystal into another form, with space group P-1 and 12.51 Å³ per atom, which is 5 meV per atom lower, and which the energy above the hull doesn't count."]}, "run_times": {"this_property": ["HSE06 single point with band energies (8 atoms, 4×4×4 k-mesh, bands at 2 k-points, spin-polarised): 23 s on 16 vCPUs (AMD EPYC)."]}}